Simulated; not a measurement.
{"material": "amorphous Si₅₉Al₃₂Zr₉ oxynitride with 32% N", "family": "silicate glasses and oxynitrides", "design": {"base": "Si", "second": "Al", "second_percent": 32, "third": "Zr", "third_percent": 9, "fourth": null, "fourth_percent": 0, "nitrogen": 32}, "nominal_atomic_percent": {"Al": 12.37, "N": 19.63, "O": 41.71, "Si": 22.81, "Zr": 3.48}, "method": "One cell of this glass, which learned potentials quenched from the melt and DFT then relaxed. One cell's values scatter about the glass's. Springs kept the hot anions from pairing. So fast a quench leaves more disorder than a real glass has, and the composition may really crystallise or unmix. VASP then calculated the cells in r²SCAN+rVV10 at one k-point, without spin. A cell counts as relaxed if no force is over 0.15 eV/Å. A learned potential proposes how the ions follow a strain or a field, and directions in which it slides are pinned. That can leave one cell's modulus a fifth too high. The moduli are Voigt's averages, an upper bound. Neighbours are counted within 1.32 times the cation's usual distance to its three nearest anions, and their means are over the cations. The mean bond length averages each kind of bond's median. The formation energy is from the elements' crystals and molecules, whose runs had their own cutoff and k-meshes, with no correction. The electrons' responses are plain r²SCAN's. The spectrum is of independent electrons on a finer mesh, with the empty bands raised by HSE06's shift. Tauc's line is fitted where α is 30,000 to 200,000 per cm, and no gap is given where it ends well below the cells' lowest transitions. The index is at 633 nm, from ε∞ in a finite field, with that spectrum's dispersion.", "check_against_measurements": {"summary": "Against measurements on dense films and bulk glasses of oxides and oxynitrides, this method's mean error, and its root-mean-square error in a change, were: density 1% low and 5% (45 cases); Young's modulus 18% low and 21% (29 cases); index 1% high and 3% (34 cases); dielectric constant κ 3% low and 37% (76 cases); Tauc gap 13% low and 23% (31 cases, and 1 with no value). Over amorphous materials of all sorts, they were 1% high and 2% for 50 bond lengths, and 1% high and 13% for 53 coordination numbers. No formation energy or thermal conductivity was compared.", "properties": {"density": {"bar": "met", "least_change_taken_as_resolved": "12%"}, "Young's modulus": {"bar": "missed, with an error in a change of 21% (23% among films), against a bar of 11% and 64% for predicting no change", "least_change_taken_as_resolved": "26%"}, "refractive index": {"bar": "missed, with an error in a change of 4.1% among films, against a bar of 3.5% and 19% for predicting no change", "least_change_taken_as_resolved": "7%"}, "dielectric constant κ": {"bar": "missed, with an error in a change of 37% (45% among films), against a bar of 15% and 90% for predicting no change", "least_change_taken_as_resolved": "45%"}, "Tauc gap": {"bar": "missed, with an error in a change of 23%, against a bar of 9% and 39% for predicting no change", "least_change_taken_as_resolved": "26%"}, "mean bond length": {"bar": "missed, with an error in a change of 2.7% among films, against a bar of 2% and 22% for predicting no change", "least_change_taken_as_resolved": "4%"}, "mean coordination number": {"bar": "missed, with an error in a change of 13% (15% among films), against a bar of 10% and 69% for predicting no change", "least_change_taken_as_resolved": "17%"}}}, "atoms_in_the_cell": {"Al": 13, "N": 19, "O": 41, "Si": 22, "Zr": 3}, "density_g_per_cm3": 2.95, "youngs_modulus_gpa": 131.491, "mean_coordination": 4.184, "mean_bond_length_angstrom": 1.771, "formation_energy_ev_per_atom": -2.401, "static_dielectric_constant": 7.641, "refractive_index": 1.756, "tauc_gap_ev": 4.718, "bulk_modulus_gpa": 85.015, "shear_modulus_gpa": 52.926, "electronic_dielectric_constant": 3.016, "hse06_gap_between_levels_at_gamma_ev": 4.676, "failures": [], "structure_from_the_learned_potential": {"cubic_cell_side_angstrom": 10.722, "positions_angstrom": {"Al": [[8.713, 5.078, 2.056], [10.38, 0.204, 1.692], [7.656, 3.678, 9.776], [8.577, 9.367, 6.491], [5.498, 0.633, 10.689], [3.255, 5.033, 5.963], [3.845, 2.085, 8.74], [3.996, 3.985, 2.686], [6.5, 1.381, 7.575], [8.345, 3.938, 4.869], [5.244, 9.129, 2.437], [5.263, 2.903, 5.576], [3.221, 10.248, 5.093]], "N": [[6.867, 9.066, 5.748], [10.192, 6.89, 7.836], [5.171, 2.831, 7.471], [10.171, 5.446, 0.975], [7.304, 0.247, 3.988], [2.496, 0.774, 8.762], [0.094, 1.682, 2.571], [3.824, 8.233, 1.682], [8.917, 10.052, 2.033], [2.608, 2.686, 2.587], [9.496, 4.924, 5.988], [5.191, 0.541, 8.814], [0.866, 3.292, 4.752], [9.123, 2.246, 4.912], [3.66, 3.631, 4.856], [1.162, 0.389, 0.585], [6.549, 4.009, 4.857], [9.525, 3.75, 9.66], [3.814, 3.71, 9.589]], "O": [[0.779, 7.102, 5.42], [1.467, 7.493, 0.988], [4.768, 9.957, 4.067], [9.926, 7.855, 10.429], [7.925, 0.535, 6.657], [6.412, 2.205, 10.624], [7.655, 5.873, 3.256], [1.011, 3.1, 0.395], [0.716, 9.459, 9.239], [3.076, 5.286, 1.241], [10.642, 2.846, 7.319], [10.327, 1.132, 9.126], [7.537, 4.197, 0.94], [7.948, 2.344, 8.399], [1.375, 5.13, 9.824], [9.377, 4.004, 3.271], [6.219, 10.52, 1.448], [1.46, 5.024, 6.738], [4.287, 5.287, 7.405], [3.271, 6.768, 5.676], [5.579, 1.036, 5.809], [2.589, 1.099, 4.917], [6.426, 4.702, 9.104], [9.494, 10.124, 5.103], [5.327, 2.954, 2.173], [4.94, 5.434, 3.033], [3.704, 6.356, 9.81], [9.036, 9.208, 8.159], [5.516, 7.904, 7.582], [9.875, 7.55, 2.422], [2.288, 8.993, 4.381], [5.878, 6.671, 5.084], [1.878, 7.57, 7.796], [7.504, 6.537, 7.099], [3.623, 9.055, 9.284], [7.799, 1.868, 1.997], [3.929, 0.205, 0.617], [9.017, 7.712, 5.544], [3.661, 9.848, 6.768], [6.727, 8.357, 2.836], [2.257, 6.543, 3.312]], "Si": [[0.189, 3.971, 6.183], [6.217, 5.484, 4.014], [10.165, 8.344, 8.895], [2.167, 7.442, 4.66], [8.548, 0.742, 5.124], [10.53, 7.091, 1.018], [1.42, 2.054, 1.556], [2.389, 2.575, 4.311], [6.681, 2.867, 1.393], [7.581, 0.287, 2.314], [6.43, 7.525, 6.33], [2.95, 5.006, 10.278], [9.63, 2.488, 8.541], [9.034, 6.444, 6.608], [0.895, 6.654, 6.977], [5.054, 4.236, 8.444], [0.973, 0.363, 9.489], [3.759, 10.37, 8.288], [0.096, 4.366, 10.558], [2.82, 6.869, 1.835], [10.283, 2.706, 3.773], [6.088, 10.377, 5.0]], "Zr": [[3.788, 7.276, 8.078], [2.753, 9.446, 0.375], [8.506, 8.51, 3.563]]}}, "structure_relaxed_by_dft": {"cubic_cell_side_angstrom": 10.681, "positions_angstrom": {"Al": [[8.682, 5.086, 2.054], [10.334, 0.198, 1.665], [7.625, 3.669, 9.737], [8.55, 9.336, 6.477], [5.474, 0.637, 10.638], [3.239, 5.017, 5.942], [3.839, 2.08, 8.688], [3.979, 3.97, 2.636], [6.47, 1.371, 7.544], [8.311, 3.933, 4.848], [5.219, 9.103, 2.406], [5.242, 2.891, 5.554], [3.194, 10.198, 5.056]], "N": [[6.849, 9.022, 5.701], [10.141, 6.83, 7.848], [5.162, 2.828, 7.444], [10.147, 5.418, 0.984], [7.268, 0.271, 3.963], [2.482, 0.784, 8.701], [0.094, 1.67, 2.56], [3.814, 8.188, 1.671], [8.889, 9.985, 2.021], [2.607, 2.678, 2.567], [9.458, 4.896, 5.98], [5.167, 0.536, 8.768], [0.866, 3.294, 4.724], [9.098, 2.243, 4.906], [3.648, 3.617, 4.844], [1.171, 0.4, 0.582], [6.52, 3.995, 4.822], [9.486, 3.733, 9.618], [3.807, 3.692, 9.549]], "O": [[0.754, 7.053, 5.419], [1.471, 7.452, 0.988], [4.737, 9.92, 4.038], [9.874, 7.831, 10.422], [7.886, 0.518, 6.632], [6.402, 2.208, 10.566], [7.627, 5.881, 3.263], [1.017, 3.084, 0.374], [0.73, 9.412, 9.232], [3.06, 5.242, 1.234], [10.62, 2.82, 7.297], [10.267, 1.106, 9.097], [7.518, 4.198, 0.94], [7.911, 2.335, 8.354], [1.368, 5.124, 9.766], [9.328, 3.994, 3.258], [6.196, 10.483, 1.431], [1.465, 4.991, 6.731], [4.277, 5.278, 7.375], [3.245, 6.758, 5.67], [5.556, 1.035, 5.786], [2.563, 1.089, 4.882], [6.414, 4.715, 9.071], [9.458, 10.08, 5.073], [5.321, 2.936, 2.163], [4.908, 5.427, 3.003], [3.694, 6.346, 9.769], [9.012, 9.169, 8.141], [5.507, 7.924, 7.572], [9.859, 7.506, 2.453], [2.234, 8.957, 4.353], [5.812, 6.641, 5.078], [1.855, 7.568, 7.788], [7.452, 6.492, 7.071], [3.61, 9.014, 9.238], [7.807, 1.852, 1.96], [3.912, 0.182, 0.608], [8.987, 7.684, 5.56], [3.635, 9.799, 6.724], [6.696, 8.338, 2.83], [2.231, 6.491, 3.306]], "Si": [[0.19, 3.949, 6.16], [6.18, 5.473, 3.997], [10.134, 8.299, 8.885], [2.128, 7.406, 4.644], [8.514, 0.744, 5.1], [10.499, 7.056, 1.037], [1.42, 2.041, 1.543], [2.385, 2.57, 4.285], [6.678, 2.858, 1.385], [7.563, 0.274, 2.292], [6.394, 7.502, 6.309], [2.942, 4.987, 10.223], [9.589, 2.47, 8.507], [8.99, 6.406, 6.608], [0.888, 6.619, 6.985], [5.048, 4.231, 8.414], [0.977, 0.368, 9.451], [3.74, 10.326, 8.246], [0.098, 4.352, 10.511], [2.824, 6.823, 1.837], [10.244, 2.7, 3.753], [6.058, 10.336, 4.969]], "Zr": [[3.775, 7.257, 8.023], [2.725, 9.38, 0.36], [8.47, 8.468, 3.575]]}}, "run_times": ["melt and quench on the learned potential PET-MAD-S 1.6 (with VASP's single points, to correct its pressure), 6 runs (98 to 101 atoms): 5,999 to 6,560 s each on 4 vCPUs (AMD EPYC).", "r²SCAN+rVV10 relaxation in VASP, 6 runs (98 to 101 atoms): 351 to 848 s each on 16 vCPUs (AMD EPYC).", "r²SCAN response to a field in VASP, 4 runs (98 to 101 atoms): 1,294 to 1,784 s each on 16 vCPUs (AMD EPYC).", "r²SCAN+rVV10 force constants in VASP, 4 runs (98 to 101 atoms): 398 to 785 s each on 16 vCPUs (AMD EPYC, Intel Xeon).", "r²SCAN+rVV10 elastic constants in VASP, 6 runs (98 to 101 atoms): 833 to 1,848 s each on 16 vCPUs (AMD EPYC).", "HSE06 levels in VASP, 4 runs (98 to 101 atoms): 140 to 251 s each on 16 vCPUs (AMD EPYC).", "r²SCAN optical spectrum in VASP, 4 runs (98 to 101 atoms): 554 to 1,390 s each on 16 vCPUs (AMD EPYC)."]}